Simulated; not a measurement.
{"formula": "Yb6RuO12", "space_group": "R-3", "property": "magnetic ground state among collinear orders", "method": {"name": "r²SCAN", "program": "dft", "known_error": "On compounds of Ce, Yb and the actinides in our tests, it told rightly whether a magnet has a net moment or is an antiferromagnet in 29 of 41, and gave moments to 30 of 43 that have no magnetic order. Its competing phases and elements may have used any of our builds. Put on one zero, their energies agreed within 0.13 meV per atom in nine of ten, but about one magnetic run in fifty ended in another state."}, "notes": ["The moments are spins alone, and a site's is that within a sphere whose radius is about 0.4 of its atom's shortest bond. That holds only a third to three quarters of a 4d or 5d ion's spin.", "A label such as O1 counts that element's sites, in the structure's order.", "The values with spin–orbit coupling rest on a further run, with no atom moved and the spins started along c. All the others leave it out.", "r²SCAN binds trivalent Yb too weakly, by about 0.6 eV for each Yb atom beyond its usual error, and divalent YbCl₂ by 0.4, in our tests against measurement. It also puts Yb's filled 4f levels too high, which narrows the gap of a compound of divalent Yb or closes it.", "The magnetic orders were compared without spin–orbit coupling, which is strong on Ru, and can change which is lowest.", "r²SCAN can give a metal moments that are too large, or that the real one lacks, and can choose the wrong order."], "caution": "Some of these results are doubtful; see the notes after them.", "values": {"magnetic_order": "ferromagnetic", "kind_of_order_is_decided_in_this_method": false, "net_moment_μB_per_formula_unit": 10.0, "magnetisation_T": 0.48, "site_moments_μB": {"Yb": 0.98, "Ru": 1.66, "O1": 0.15, "O2": 0.15}, "spin_polarisation_at_fermi_level_percent": -88, "whole_band_gap_of_the_insulating_spin_eV": 3.69, "with_spin_orbit": {"sizes_of_spin_moments_μB": {"Yb": 0.91, "Ru": 1.65, "O": 0.14}, "net_spin_moment_μB_per_formula_unit": 9.44}, "without_it_on_the_same_k_points": {"sizes_of_spin_moments_μB": {"Yb": 0.98, "Ru": 1.66, "O": 0.15}, "net_spin_moment_μB_per_formula_unit": 10.0}, "list_of_orders": [{"order": "parallel spins", "energy_meV_per_magnetic_atom": 0}, {"order": "Ru opposed to Yb (spins opposed in none of the Ru–Ru pairs at 6.30 Å, none of the Yb–Yb pairs at 3.49 Å and all of the Ru–Yb pairs at 3.48 Å)", "energy_meV_per_magnetic_atom": 2.2}, {"order": "spins opposed in half of the Ru–Ru pairs at 6.30 Å, none of the Yb–Yb pairs at 3.49 Å and none of the Ru–Yb pairs at 3.48 Å", "energy_meV_per_magnetic_atom": 4.2}, {"order": "spins opposed in all of the Ru–Ru pairs at 6.30 Å, none of the Yb–Yb pairs at 3.49 Å and none of the Ru–Yb pairs at 3.48 Å", "energy_meV_per_magnetic_atom": 11.5}]}, "structure": {"cell": {"a": 9.562, "c": 9.107}, "sites": [["Yb", "18f", 0.0466, 0.2579, 0.6495], ["Ru", "3a", 0, 0, 0], ["O", "18f", 0.0337, 0.2229, 0.4003], ["O", "18f", 0.042, 0.1942, 0.8897]], "relaxed_in": "r²SCAN", "starting_structure": "a guess, made by putting other elements into another crystal's structure, and relaxing or resizing it with learned potentials"}, "ground_state": {"method": "r²SCAN", "program": "dft", "energy_above_hull_meV_per_atom": 0}, "notes_on_the_results": {"notes": ["By their coarse meshes of k-points, the list's energies can be several meV off.", "The polarisation is averaged over about 0.1 eV, and is negative since it favours the minority spin.", "The magnetic order is undecided, since the lowest states are too close to rank with confidence. One of them has a net moment of 4.0 μB per formula unit, and the values are for another.", "This is the lowest state found from 17 collinear starts. The list's distances and energies, per Yb or Ru atom, are from rougher runs with fewer k-points, on the structure relaxed from parallel spins. With the two compared states relaxed and with the full k-points, the best other state lies 0.8 meV per Yb or Ru atom higher. The list leaves out further states, from +6.5 up.", "The ground state's Fermi level lies about 0.2 eV below a gap of about 0.4 eV, with 1 hole between them for every 19 atoms. It is a half-metal, with its gap in the majority spin. The polarisation's average reaches an edge of that gap, so the polarisation isn't a half-metal's 100% in the other spin, and the crystal may only be near one.", "With an open 4f shell on Yb, the crystal may really have a gap: in our tests r²SCAN left none in NaYbS₂, to which HSE06 gave 2.2 eV."]}}